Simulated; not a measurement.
{"film": "amorphous In–Ga–Zn oxide (In:Ga:Zn = 1:3:6)", "defect": "an oxygen vacancy", "method": "Plane-wave PAW DFT in VASP 6.6.1, with the potentials In_d, Ga_d_GW, Zn, O and H, at 450 eV, in a periodic amorphous cell of about 72 metal atoms, made self-consistent at the one k-point (¼, ¼, ¼). Each run begins with a rough one in PBEsol, which in a charged cell gives a BRMIX warning, as it starts from neutral atoms. Every run is a single point at a structure that r²SCAN relaxed in our DFT code, in a cell that a learned potential had quenched. A defect's structure is a minimum from a search about one site. It needn't be the lowest there, nor its charge the stable one. The cell has one defect for about 100 O, and a uniform background cancels any charge. Its O are matched to the perfect film's by the least movement, which also names any vacant site, and a distance from the defect is from the nearest of that site and its H. r²SCAN and LAK are meta-GGAs, and HSE06 is a screened hybrid. A quadrupole coupling, as NMR sees it, is C_Q = eQV_zz/h, where V_zz is the largest principal value in size of the electric field gradient at the nucleus, with the atoms at rest and no spin. η is that tensor's asymmetry, from 0 to 1, and near 1 the sign of C_Q means little. Q is 2.85783 for ²H, −25.58 for ¹⁷O, 772 for ¹¹⁵In, 107 for ⁷¹Ga and 122 for ⁶⁷Zn, in mb (Pyykkö, Mol. Phys. 116, 1328, 2018), the last good to 8%. The cores are frozen, so their polarisation is left out. The atoms described are any H, any hydroxyl's O, the nearest metal to any H on metal and, where electrons are trapped, the nearby metal or pair of metals whose spheres gain most s electrons in r²SCAN. Beside an H, those must also match the metals that hold the electrons in our DFT code. If that leaves no O or no metal, the most changed one is added, which is that within 4 Å whose 1s level the defect moves most, up or down. In, Ga and Zn count as bonded to O within 2.65, 2.35 and 2.5 Å, and to H within 2.45, 2.2 and 2.25, and H to O within 1.3.", "film's_making": "The film is modelled by 8 cubic, periodic and stoichiometric cells of 154 atoms, with no surface and no hydrogen of their own. A learned potential cooled each from a melt, at 10 K/ps from 1,900 to 700 K, at no pressure. r²SCAN relaxed the cells to zero pressure, though a cube keeps a shear stress of about 1 GPa, and aged them: it put a vacancy (neutral, and +2) or a proton at each O, or a hydride beside each metal atom, relaxed, undid that and relaxed again, and kept any form that was over 0.04 eV lower with no O–O or metal–metal bond. A wider search can still find lower ones. A sputtered or ALD film isn't made so, and its structure may differ.", "known_errors": "Against PySCF's r²SCAN with all electrons in 11 small molecules, the gradients at In, Ga and Zn were on average 10 to 12% too small with the usual potentials, and 2 to 4% with semicore ones, which free the next s and p shells. With either they were about 4% too small at O, and 3% too large at H. In four cells of amorphous InGaZnO₄, semicore potentials raised In's by 10%, Ga's by 9% and Zn's by 4%. No value here is corrected for that. In five defects' cells with the usual potentials, a cutoff of 600 eV or four k-points moved an element's in r²SCAN by under 1% on average. No larger cell was tried, and no second code has repeated a film.", "lab_check": "Against seven measured couplings of Zn, Ga and O in crystalline oxides and hydroxides, r²SCAN's median miss was 20%, which misses our bar of 15%, LAK's 20% and HSE06's 18%. r²SCAN's were 20 to 26% too small at three Ga, 43% at the one Zn, and up to 17% too large at three O. With semicore potentials, which we tried afterwards, its median miss was 18%. We found none at In or H, or in a film.", "series": "Quadrupole couplings: oxygen vacancies in amorphous In–Ga–Zn oxide (In:Ga:Zn = 1:3:6)", "cell": {"name": "cell 7, site 102", "atoms_with_no_defect": "In7 Ga21 Zn42 O84", "side_Å": 12.59, "film's_density_g/cm³": 5.44}, "charge": "0", "metals_about_the_vacant_site_in_the_perfect_film": "GaZn3", "atoms_within_4_Å_of_the_defect_or_described_below,_by_their_numbers_in_this_cell,_xyz_in_Å": "the vacant site: 0.00 0.00 0.00; Zn 49: -0.99 0.83 0.80; Ga 24: -0.14 -1.47 0.71; Zn 28: -0.21 0.35 -1.94; O 82: 1.48 1.58 -0.90; O 72: 1.06 -2.32 -0.42; Zn 51: 2.34 1.03 0.70; O 78: -0.81 2.72 0.58; O 127: 0.70 -1.58 2.39; O 137: -1.39 -1.28 -2.38; O 124: -1.69 -2.50 0.36; O 107: -2.28 0.89 2.21; Zn 68: 2.86 -1.75 -0.88; O 132: 3.35 -0.66 0.64; Ga 9: -2.58 -2.04 -1.17; Zn 40: 0.99 3.34 -0.29; O 136: -1.30 1.89 -2.74; O 120: 1.12 0.66 -3.46; Zn 34: -1.56 3.17 -1.31; O 88: 2.50 1.02 2.68; Zn 57: 2.68 1.33 -2.42", "nuclei": [{"nucleus": "¹⁷O of atom 82", "is": "the most changed O within 4 Å", "neighbours_(and_how_many_O_each_metal_has)": "Zn at 1.90 Å (4 O), Zn at 1.92 Å (4 O), Zn at 1.96 Å (4 O), Zn at 2.34 Å (4 O)", "from_the_defect_Å": 2.35, "in_the_perfect_film": "Zn at 1.86 Å (4 O), Zn at 1.89 Å (4 O), Zn at 1.89 Å (4 O)", "moved_from_there_Å": 0.74, "in_the_perfect_film_in_r²SCAN": {"C_Q_MHz": 4.38, "η": 0.09}, "C_Q_MHz": {"r²SCAN": 1.66, "LAK": 1.65, "HSE06": 1.67}, "η": {"r²SCAN": 0.52, "LAK": 0.49, "HSE06": 0.54}}, {"nucleus": "⁶⁷Zn of atom 49", "is": "a metal with a share of the trapped electrons", "neighbours": "O at 1.91 and 1.91 Å; nearest metal Ga at 2.45 Å", "from_the_defect_Å": 1.52, "in_the_perfect_film": "O at 1.84, 1.87 and 1.90 Å; nearest metal Zn at 3.03 Å", "moved_from_there_Å": 0.4, "s_electrons_gained_in_r²SCAN": 0.07, "in_the_perfect_film_in_r²SCAN": {"C_Q_MHz": 60.0, "η": 0.19}, "C_Q_MHz": {"r²SCAN": 50.0, "LAK": 50.8, "HSE06": 51.1}, "η": {"r²SCAN": 0.28, "LAK": 0.3, "HSE06": 0.33}}, {"nucleus": "⁷¹Ga of atom 24", "is": "a metal with a share of the trapped electrons", "neighbours": "O at 1.86, 1.88 and 1.90 Å; nearest metal Zn at 2.45 Å", "from_the_defect_Å": 1.64, "in_the_perfect_film": "O at 1.82, 1.84, 1.85 and 1.92 Å; nearest metal Zn at 3.06 Å", "moved_from_there_Å": 0.34, "s_electrons_gained_in_r²SCAN": 0.07, "in_the_perfect_film_in_r²SCAN": {"C_Q_MHz": 16.6, "η": 0.65}, "C_Q_MHz": {"r²SCAN": 15.0, "LAK": 14.9, "HSE06": 15.0}, "η": {"r²SCAN": 0.36, "LAK": 0.43, "HSE06": 0.34}}], "other_atoms_within_4_Å": {"columns": "the atom (and its neighbours), its distance from the defect in Å, C_Q in MHz in the perfect film in r²SCAN, the same here in r²SCAN, LAK and HSE06, and η here in r²SCAN", "rows": ["Zn 28 (4 O) 1.99 -12.9 -10.8 -11.0 -11.2 0.25", "O 72 (InGaZn) 2.59 4.65 5.28 4.92 5.47 0.56", "Zn 51 (4 O) 2.65 -22.0 29.5 30.1 30.1 0.93", "O 78 (Zn5) 2.90 3.52 3.81 3.66 3.85 0.83", "O 127 (InGaZn) 2.95 5.14 5.50 5.11 5.73 0.48", "O 137 (Ga2Zn) 3.04 5.93 6.25 5.82 6.45 0.12", "O 124 (Ga2Zn) 3.04 5.32 5.45 5.02 5.65 0.23", "O 107 (GaZn2) 3.30 -3.05 4.19 3.94 4.31 0.49", "Zn 68 (4 O) 3.46 16.6 14.0 14.1 14.1 0.82", "O 132 (InZn3) 3.47 0.88 -1.07 -1.00 -1.18 0.07", "Ga 9 (4 O) 3.49 10.7 13.7 13.6 14.1 0.60", "Zn 40 (4 O) 3.49 33.2 24.1 24.7 24.7 0.72", "O 136 (Zn4) 3.57 -1.79 -1.92 -1.83 -1.97 0.37", "O 120 (Zn4) 3.69 1.73 2.06 1.96 2.12 0.71", "Zn 34 (4 O) 3.77 24.5 24.7 25.3 25.1 0.09", "O 88 (In3Zn) 3.81 4.38 4.90 4.57 5.15 0.46", "Zn 57 (4 O) 3.85 27.6 21.7 22.1 22.3 0.79"]}, "run_times": ["r²SCAN ground state, with core levels and field gradients, in VASP, 2 runs (153 to 154 atoms): 504 to 1,055 s each on 16 vCPUs (AMD EPYC, Intel Xeon).", "LAK ground state, with core levels and field gradients, in VASP (153 atoms): 728 s on 16 vCPUs (AMD EPYC).", "HSE06 ground state, with core levels and field gradients, in VASP (153 atoms): 3,205 s on 16 vCPUs (AMD EPYC)."]}